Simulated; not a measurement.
{"formula": "C19H18O2", "space_group": "Cc", "property": "spin–orbit splittings at the band edges", "method": {"name": "r²SCAN with spin–orbit coupling", "program": "dft", "known_error": "In our tests on 11 semiconductors with no atom heavier than tellurium, r²SCAN's split-off energies were typically 5% under the measured ones (in Carrier and Wei, arXiv:cond-mat/0403409), while its gaps are usually too narrow, and its spin splittings have had only one test against measurement (Sakano et al., arXiv:1205.3005)."}, "notes": ["The bands, and so the gap, were made self-consistent with spin–orbit coupling, with no atom moved.", "Coordinates of k are in the reciprocal axes of the conventional cell.", "The remaining notes are on the crystal's structure and ground state.", "In a crystal of molecules, the gap in r²SCAN+rVV10 was typically 35 to 45% narrower than by G₀W₀ in our tests."], "structure": {"cell": {"a": 15.804, "b": 12.438, "c": 7.554, "beta": 111.3}, "sites": [["C", "4a", 0, 0.0537, 0], ["C", "4a", 0.0012, 0.3072, 0.7828], ["C", "4a", 0.0263, 0.4385, 0.0328], ["C", "4a", 0.0513, 0.1986, 0.3023], ["C", "4a", 0.0902, 0.0746, 0.0975], ["C", "4a", 0.0948, 0.3079, 0.8224], ["C", "4a", 0.1158, 0.1483, 0.2494], ["C", "4a", 0.1182, 0.4421, 0.0634], ["C", "4a", 0.1531, 0.3748, 0.9595], ["C", "4a", 0.2736, 0.3721, 0.5068], ["C", "4a", 0.2987, 0.3, 0.6608], ["C", "4a", 0.3388, 0.42, 0.4533], ["C", "4a", 0.3678, 0.125, 0.3644], ["C", "4a", 0.3883, 0.275, 0.7606], ["C", "4a", 0.4129, 0.1984, 0.9271], ["C", "4a", 0.4318, 0.3969, 0.5517], ["C", "4a", 0.443, 0.26, 0.1177], ["C", "4a", 0.4575, 0.3228, 0.7073], ["C", "4a", 0.4669, 0.1279, 0.3932], ["H", "4a", -0.0004, 0.4876, 0.1195], ["H", "4a", 0.0728, 0.2558, 0.4183], ["H", "4a", 0.1219, 0.2532, 0.7442], ["H", "4a", 0.1421, 0.036, 0.0578], ["H", "4a", 0.1622, 0.4961, 0.1695], ["H", "4a", 0.1871, 0.166, 0.324], ["H", "4a", 0.2253, 0.3744, 0.9856], ["H", "4a", 0.2023, 0.3888, 0.4301], ["H", "4a", 0.2471, 0.2614, 0.7012], ["H", "4a", 0.3207, 0.4762, 0.335], ["H", "4a", 0.3235, 0.0735, 0.1025], ["H", "4a", 0.3316, 0.073, 0.824], ["H", "4a", 0.3365, 0.2044, 0.327], ["H", "4a", 0.3597, 0.0998, 0.4958], ["H", "4a", 0.3813, 0.2893, 0.1356], ["H", "4a", 0.4693, 0.1471, 0.926], ["H", "4a", 0.4816, 0.3308, 0.1062], ["H", "4a", 0.4794, 0.5014, 0.3808], ["O", "4a", 0.3183, 0.0485, 0.2222], ["O", "4a", 0.3381, 0.1316, 0.9167]], "relaxed_in": "r²SCAN+rVV10", "starting_structure": "a measured one from the Crystallography Open Database"}, "values": {"r²SCAN_gap_without_the_coupling_eV": 3.24, "r²SCAN_gap_with_the_coupling_eV": 3.24, "valence_top_at": "near k = (0, 0.67, 0)", "conduction_bottom_at": "Γ", "valence_spin_splitting_meV": 0, "conduction_spin_splitting_meV": 0, "conduction_spin_splitting_coefficient_α_eV_Å": "under 0.05"}, "ground_state": {"method": "r²SCAN+rVV10", "program": "dft", "energy_above_hull_meV_per_atom": 153, "magnetic_order": "none"}, "notes_on_the_results": {"notes": ["Without the coupling, neither edge is a threefold level that lies clear of the other bands, so no split-off energy is given.", "Spins at the valence edge: the band's two branches lie within 1 meV of each other. The edge lies 0.168 Å⁻¹ from the zone-boundary point k = (1, 0, 0), where time reversal makes them meet, and 2.8 meV higher than the band there. That is more than the splitting, so the edge has been moved by something else, and no linear coefficient describes it.", "Spins at the conduction edge: the band's two branches lie within 1 meV of each other. Near Γ they have no splitting that is linear in k, or one with a coefficient under 0.05 eV Å.", "The remaining notes are on the crystal's structure and ground state.", "Its volume ends 8% smaller than in the measured structure from which it began. The calculation leaves out thermal and zero-point expansion."]}, "run_times": {"this_property": ["r²SCAN single point, 2 runs (78 atoms): 13 s (18 k-points) and 39 s (60 k-points) on 16 vCPUs (Intel Xeon).", "r²SCAN single point with band energies, 2 runs (78 atoms, 18 k-points): 50 s (bands at 30 k-points) and 57 s (bands at 59 k-points) on 16 vCPUs (Intel Xeon).", "r²SCAN+SOC single point with band energies (78 atoms, 18 k-points, with a search for the band edges over many further k-points): 3.5 min on 16 vCPUs (Intel Xeon).", "Together these used 98 vCPU-minutes."]}}